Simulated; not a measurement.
{"formula": "Mg2SnSiAs4", "space_group": "I-4", "property": "point defect", "of": {"defect": "Sb on Sn's site"}, "method": {"name": "DD-RSH-CAM supercell at one k-point, with the atoms held where r²SCAN+rVV10 left them after a search in PBEsol, and corrected for its size", "program": "VASP 6.6.1, with our DFT code for the band gap and the permittivities, and pydefect 0.10.1 for the correction", "known_error": "Seventeen donors' levels were 0.19 eV from measured ones on average, but the six deeper than 0.1 eV were 0.4 off and the worst 1.7."}, "notes": ["Charges from +1 to −1 were calculated, in a supercell of 48 atoms whose images lie 11.0 Å apart. There, at one mean-value k-point, away from Γ, VASP relaxed eleven defect structures with PBEsol, and then, with r²SCAN+rVV10, the best at each charge that the defect held. A relaxation stops, often at its first step in the second functional, once it is predicted to gain under 4 meV more in the first or 8 meV in the second, and that gain is counted. One that runs out of steps may have up to 50 meV left. The size correction (after Kumagai and Oba) uses a static permittivity of 11.3 to 11.8 by axis.", "Only the nearest neighbours are listed, so longer bonds may be left out.", "The remaining notes are on the crystal's structure and ground state.", "The gap in r²SCAN+rVV10 is typically 20 to 30% too narrow, by our tests."], "values": {"host_band_gap_eV": 2.07, "stable_charges": [1, 0, -1], "transition_levels": [{"charges": "+1/0", "above_valence_band_eV": 1.58, "below_conduction_band_eV": 0.49}, {"charges": "0/-1", "above_valence_band_eV": 1.94, "below_conduction_band_eV": 0.13}]}, "structure": {"cell": {"a": 5.979, "c": 11.294}, "sites": [["Mg", "2a", 0, 0, 0], ["Mg", "2c", 0, 0.5, 0.25], ["Sn", "2b", 0, 0, 0.5], ["Si", "2d", 0, 0.5, 0.75], ["As", "8g", 0.2297, 0.268, 0.8665]], "relaxed_in": "r²SCAN+rVV10", "starting_structure": "a calculated one from the Open Quantum Materials Database"}, "ground_state": {"method": "r²SCAN+rVV10", "program": "our DFT code", "energy_above_hull_meV_per_atom": 3, "magnetic_order": "none"}, "notes_on_the_results": {"notes": ["VASP then ran DD-RSH-CAM on three of the defect's structures and on the perfect cell, with the atoms held. Those are the states that were stable in r²SCAN or might become so, and the hybrid hasn't tested any other charge. The valence-band top is the perfect cell's highest level, moved by r²SCAN's step from its k-point to the true top, and the gap of 2.1 eV is DD-RSH-CAM's by our DFT code. These values leave out spin–orbit coupling, which narrows the ground state's gap by 0.06 eV. DD-RSH-CAM's share of exact exchange falls from 100% at short range to 11% at long range, which is the inverse of the crystal's electronic permittivity, and is half way between at 0.4 Å.", "As the Fermi level rises through the gap, the defect's charge goes from +1 to 0, then −1. (+1/0) lies 1.58 eV above the valence-band top and 0.49 eV below the conduction-band bottom. (0/−1) lies 1.94 eV above the valence-band top and 0.13 eV below the conduction-band bottom.", "Counting from the valence-band top, the study from r²SCAN+rVV10's energies, in HSE06's gap of 1.9 eV, has (+1/0) at 1.30 eV; (0/−1) at 1.69 eV. That puts (+1/0) 0.59 eV and (0/−1) 0.21 eV below HSE06's conduction-band bottom.", "At a charge of +1, it has 4 As at 2.62 Å, where Sn had 4 As at 2.61 Å. At a charge of 0, with one unpaired electron and 82% of the atoms' spin on four As and one Sb, it has 4 As at 2.69 Å, where Sn had 4 As at 2.61 Å. At a charge of −1, it has 4 As at 2.71 to 2.81 Å, where Sn had 4 As at 2.61 Å, and lies 0.3 Å off the site."]}, "run_times": {"this_property": ["Our DFT code, r²SCAN DFPT permittivity and Born charges with their ground state (8 atoms, 75 k-points, 7×7×7 k-mesh for the density and further k-points of its own for the field's response): 33 s on 16 vCPUs (AMD EPYC).", "Our DFT code, RPA@r²SCAN dielectric matrix at one q-point with its ground state (8 atoms, 4 k-points, 842 empty bands, 150 eV screening cutoff): 15 s on 16 vCPUs (AMD EPYC).", "Our DFT code, DD-RSH-CAM single point (8 atoms, 4×4×4 k-mesh): 42 s on 16 vCPUs (AMD EPYC).", "Our DFT code, DD-RSH-CAM's screened stand-in single point with band energies (8 atoms, 4×4×4 k-mesh, bands at 3 k-points): 65 s on 16 vCPUs (AMD EPYC).", "Our DFT code, r²SCAN single point, 2 runs (8 atoms): 8 s (4×4×4 k-mesh) and 13 s (200 k-points) on 4 vCPUs (AMD EPYC).", "Our DFT code, r²SCAN single point with band energies, 2 runs (8 atoms, 4×4×4 k-mesh): 10 s (bands at 18 k-points) and 19 s (bands at 62 k-points) on 4 vCPUs (AMD EPYC).", "Our DFT code, HSE06 single point with band energies (8 atoms, 4×4×4 k-mesh, bands at 3 k-points): 59 s on 16 vCPUs (AMD EPYC).", "Our DFT code, r²SCAN single point with band energies (8 atoms, 5×5×5 k-mesh, bands at 4 k-points): 9 s on 4 vCPUs (AMD EPYC).", "Our DFT code, r²SCAN DFPT Γ-point phonons, permittivity and Born charges with their ground state (8 atoms, 75 k-points, 7×7×7 k-mesh for the density and further k-points of its own for the field's response): 69 s on 16 vCPUs (AMD EPYC).", "pydefect, finite-size charge corrections, 18 runs: 2 to 3 s each on 4 vCPUs (AMD EPYC), summing to 38 s.", "Its runs, timed or not, include those on the perfect crystal, and the semilocal search for the defect's structures."]}}